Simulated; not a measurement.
{"formula": "C10H10N4", "space_group": "P-1", "property": "orbital make-up of the electronic states", "method": {"name": "r²SCAN+rVV10, with Löwdin's projections of the states", "program": "our DFT code", "known_error": "In our tests on 61 crystals, our DFT code and VASP agreed within 0.05 eV on a centre and 1 point on a share nine times in ten, but another choice of orbitals often changes a share by 10 to 60% of itself, and typically moves a centre by 0.1 eV, or by 0.3 for an early metal's d and 0.7 for a metal's p."}, "notes": ["Our DFT code projects the states on free atoms' orbitals, made orthogonal by Löwdin's method, and our own script averages over energy, so counts and shares are approximate.", "A shell's centre is the mean energy of the middle 80% of its filled states, over all its element's atoms, and its marks are the means around their 10% and 90% points. Its count includes its share of the bonds, so a formally empty shell has one too.", "What a shell has below the lowest energy that is counted, as in the 2s bands of N, O and F, is left out, so its count can be short.", "Energies are from the valence-band top, and states are counted down to −12 eV. A shell may have gaps between its marks, so its centre is a mean and needn't be a level. Weight in a distant band can pull a mark far out, and the centre too.", "The shares of the highest filled and the lowest empty state are means over any states that are degenerate with them. Those within 0.3 eV can differ, since a flatter band nearby can outweigh that state.", "The rest of the states lies in shells that aren't named, such as most elements' outer s, or in no orbital, as between the atoms.", "The remaining notes are on the crystal's structure and ground state.", "In a crystal of molecules, the gap in r²SCAN+rVV10 was typically 35 to 45% narrower than by G₀W₀ in our tests."], "structure": {"cell": {"a": 3.783, "b": 5.845, "c": 9.887, "alpha": 102.71, "beta": 90.64, "gamma": 94.36}, "sites": [["C", "2i", -0.0094, 0.4216, 0.3035], ["C", "2i", 0.0574, 0.4563, 0.5603], ["C", "2i", 0.2507, 0.2906, 0.7816], ["C", "2i", 0.3035, 0.1714, 0.6452], ["C", "2i", 0.3586, 0.1965, 0.9028], ["H", "2i", 0.1116, 0.2552, 0.284], ["H", "2i", 0.1507, 0.2125, 0.9793], ["H", "2i", 0.4194, 0.0131, 0.871], ["H", "2i", 0.4286, 0.0061, 0.6241], ["H", "2i", 0.4065, 0.6999, 0.0444], ["N", "2i", 0.1056, 0.4976, 0.8057], ["N", "2i", 0.2112, 0.2533, 0.5361]], "relaxed_in": "r²SCAN+rVV10", "starting_structure": "a measured one from the Crystallography Open Database"}, "values": {"filled_shells": {"C 2p": {"electrons_per_atom": 2.7, "centre_eV": -5.22, "lower_mark_eV": -9.2, "upper_mark_eV": -1.3}, "H 1s": {"electrons_per_atom": 0.7, "centre_eV": -5.35, "lower_mark_eV": -9.3, "upper_mark_eV": -3.1}, "N 2p": {"electrons_per_atom": 3.5, "centre_eV": -3.78, "lower_mark_eV": -9.0, "upper_mark_eV": -0.7}}, "shares_within_0.3_eV_of_the_valence_band_top_percent": {"N 2p": 55, "C 2p": 26, "H 1s": 4, "the rest": 14}, "shares_within_0.3_eV_of_the_conduction_band_bottom_percent": {"C 2p": 50, "N 2p": 44, "H 1s": 3, "the rest": 4}, "shares_of_the_highest_filled_state_percent": {"N 2p": 57, "C 2p": 25, "H 1s": 3, "the rest": 15}, "shares_of_the_lowest_empty_state_percent": {"C 2p": 57, "N 2p": 37, "H 1s": 3, "the rest": 3}}, "ground_state": {"method": "r²SCAN+rVV10", "program": "our DFT code", "energy_above_hull_meV_per_atom": 209, "magnetic_order": "none"}, "notes_on_the_results": {"notes": ["The remaining notes are on the crystal's structure and ground state.", "Its volume ends 8% smaller than in the measured structure from which it began. The calculation leaves out thermal and zero-point expansion."]}, "run_times": {"this_property": ["Our DFT code, r²SCAN+rVV10 single point with density of states (24 atoms, 105 k-points, 900-point k-mesh for the density of states): 33 s on 16 vCPUs (AMD EPYC)."]}}